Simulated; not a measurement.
{"series": "Permittivity and gap: perovskite SrTiO₃ with 4 Ca for Sr in 8 formula units, with its cations in a quasi-random order, as a (111) film under biaxial strain", "what_changes": "the strain", "about": "These values are gathered from the members' own records, and the series may have further members that aren't given here. A pair of members is compared in the methods that have both. The methods disagree on it if two put it in opposite orders, each by more than any stated margin, and it's otherwise too close to tell if one is within that margin. Signs are counted likewise. A percentage is null where the mean size is within the margin. Agreement between methods doesn't show that they're right.", "quantities": [{"quantity": "1000 over the static permittivity normal to the film", "methods_and_checks": ["DFT in VASP at 0 K, in small ordered cells, from structures that the learned potential PET-MAD proposed. Each functional has its own relaxations. A ferroelectric cell's permittivity is that of one frozen domain. So a dopant or strain that makes it more polar can lower it here, and yet raise it at room temperature, by bringing the Curie point nearer. No such permittivity has a check against measurements. Of the checks against measurements that bear on such cells, r²SCAN+rVV10 passed 2 and missed 4, as the members' records say. It missed the check of changes with doping and alloying. A doped cell is one arrangement in one shape of cell, either of which can decide the sign of a change. Undoped SrTiO₃ is slightly ferroelectric here in r²SCAN+rVV10 and PBEsol, but not in the LDA, so a change that undoes this can raise its permittivity. The real crystal isn't polar even when cold, because of its ions' quantum motion, which is left out here."], "members": [{"member": "−2%", "note": "As the cell repeats, its added Ca atoms form an endless network of sites under 4 Å apart. By formal charges, its ions' shifts give a polarisation in µC/cm² of 2.1 in r²SCAN+rVV10, 6.5 in PBEsol and 6.1 in the LDA. Its own record lists a doubt.", "LDA": 5.0}, {"member": "0%", "note": "As the cell repeats, its added Ca atoms form an endless network of sites under 4 Å apart. Its own record lists a doubt.", "LDA": 4.0}, {"member": "+2%", "note": "As the cell repeats, its added Ca atoms form an endless network of sites under 4 Å apart. Its own record lists a doubt."}]}, {"quantity": "1000 over the mean static permittivity", "methods_and_checks": ["DFT in VASP at 0 K, in small ordered cells, from structures that the learned potential PET-MAD proposed. Each functional has its own relaxations. A ferroelectric cell's permittivity is that of one frozen domain. So a dopant or strain that makes it more polar can lower it here, and yet raise it at room temperature, by bringing the Curie point nearer. No such permittivity has a check against measurements. Of the checks against measurements that bear on such cells, r²SCAN+rVV10 passed 2 and missed 4, as the members' records say. It missed the check of changes with doping and alloying. A doped cell is one arrangement in one shape of cell, either of which can decide the sign of a change. Undoped SrTiO₃ is slightly ferroelectric here in r²SCAN+rVV10 and PBEsol, but not in the LDA, so a change that undoes this can raise its permittivity. The real crystal isn't polar even when cold, because of its ions' quantum motion, which is left out here."], "members": [{"member": "−2%", "note": "As the cell repeats, its added Ca atoms form an endless network of sites under 4 Å apart. By formal charges, its ions' shifts give a polarisation in µC/cm² of 2.1 in r²SCAN+rVV10, 6.5 in PBEsol and 6.1 in the LDA. Its own record lists a doubt."}, {"member": "0%", "note": "As the cell repeats, its added Ca atoms form an endless network of sites under 4 Å apart. Its own record lists a doubt.", "PBEsol": 5.0}, {"member": "+2%", "note": "As the cell repeats, its added Ca atoms form an endless network of sites under 4 Å apart. Its own record lists a doubt.", "PBEsol": 8.0}]}, {"quantity": "the permittivity between fields of ±1 MV/cm normal to the film", "methods_and_checks": ["DFT in VASP at 0 K, in small ordered cells, from structures that the learned potential PET-MAD proposed. Each functional has its own relaxations. Of the checks against measurements that bear on such cells, r²SCAN+rVV10 passed none and missed 1, as the members' records say. A doped cell is one arrangement in one shape of cell, either of which can decide the sign of a change."], "members": [{"member": "−2%", "note": "As the cell repeats, its added Ca atoms form an endless network of sites under 4 Å apart. The field switches it in every functional. Its own record lists a doubt."}, {"member": "0%", "note": "As the cell repeats, its added Ca atoms form an endless network of sites under 4 Å apart. The field switches it in PBEsol. Its own record lists a doubt."}, {"member": "+2%", "note": "As the cell repeats, its added Ca atoms form an endless network of sites under 4 Å apart. The field switches it in r²SCAN+rVV10 and the LDA. Its own record lists a doubt."}]}, {"quantity": "the gap, in eV", "methods_and_checks": ["DFT in VASP at 0 K, in small ordered cells, from structures that the learned potential PET-MAD proposed. Each functional has its own relaxations, but for the hybrids and any G₀W₀, which are on the r²SCAN+rVV10 structures. Of the checks against measurements that bear on such cells, HSE06 passed 1 and missed none, as the members' records say. A doped cell is one arrangement in one shape of cell, either of which can decide the sign of a change."], "members": [{"member": "−2%", "note": "As the cell repeats, its added Ca atoms form an endless network of sites under 4 Å apart. Its own record lists a doubt.", "r²SCAN+rVV10": 2.57, "PBEsol": 2.2, "LDA": 2.16, "HSE06": 3.7, "dielectric-dependent hybrid": 3.61}, {"member": "0%", "note": "As the cell repeats, its added Ca atoms form an endless network of sites under 4 Å apart. Its own record lists a doubt.", "r²SCAN+rVV10": 2.45, "PBEsol": 2.08, "LDA": 2.08, "HSE06": 3.59, "dielectric-dependent hybrid": 3.58}, {"member": "+2%", "note": "As the cell repeats, its added Ca atoms form an endless network of sites under 4 Å apart. Its own record lists a doubt.", "r²SCAN+rVV10": 2.51, "PBEsol": 2.17, "HSE06": 3.65, "dielectric-dependent hybrid": 3.69}]}]}